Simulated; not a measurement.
{"formula": "Mn3VSb2(PO4)6", "space_group": "R3", "property": "Bader charges", "method": {"name": "r²SCAN+U (U = 1.7 eV on Mn and 1 eV on V), with Bader's analysis of the density", "program": "our DFT code", "known_error": "In our tests on over 100 crystals, our DFT code's and VASP's mean charges of an element differed by 0.01 e in the median, and by about 0.3 e at most, in perchlorates, where our DFT code's match a calculation with all the electrons."}, "notes": ["Sites are numbered by element in the order of the structure's list, and are given only where an element's atoms differ by 0.05 e or more.", "A Bader charge is not an oxidation state: in a salt it's usually smaller, and in an alloy it also counts how the atoms share the space.", "Our own script averages the atoms' charges, and gives any maximum of the density on a bond between two like atoms of a non-metal or metalloid to those atoms.", "The values leave out spin–orbit coupling.", "The remaining notes are on the crystal's structure and ground state.", "In our tests on oxides, the gap in r²SCAN with a U missed measured ones by 0.5 eV on average, and was about as often too wide as too narrow.", "r²SCAN+U can choose the wrong magnetic order, or give one to a crystal that really has none."], "caution": "The crystal's structure or ground state is in some doubt; see the notes after the results.", "values": {"mean_charges_e": {"Mn": 1.8, "V": 2.34, "Sb": 2.12, "P": 3.89, "O": -1.47}, "charges_of_unlike_sites_e": {"Mn1": 1.64, "Mn2": 1.6, "Mn3": 2.15, "O1": -1.47, "O2": -1.41, "O3": -1.49, "O4": -1.52, "O5": -1.47, "O6": -1.54, "O7": -1.39, "O8": -1.48}, "mean_basin_volumes_Å3": {"Mn": 9.2, "V": 6.8, "Sb": 20.5, "P": 2.8, "O": 15.6}}, "structure": {"cell": {"a": 8.428, "c": 22.809}, "sites": [["Mn", "3a", 0, 0, 0], ["Mn", "3a", 0, 0, 0.1719], ["Mn", "3a", 0, 0, 0.4863], ["V", "3a", 0, 0, 0.6947], ["Sb", "3a", 0, 0, 0.3148], ["Sb", "3a", 0, 0, 0.8594], ["P", "9b", 0.0056, 0.7218, 0.5886], ["P", "9b", 0.0234, 0.3589, 0.7551], ["O", "9b", 0.0302, 0.8253, 0.5323], ["O", "9b", -0.0448, 0.1537, 0.7422], ["O", "9b", 0.0286, 0.8249, 0.6445], ["O", "9b", 0.0395, 0.2357, 0.0328], ["O", "9b", 0.0593, 0.8534, 0.2558], ["O", "9b", 0.1548, 0.4127, 0.8067], ["O", "9b", 0.19, 0.4779, 0.102], ["O", "9b", 0.1521, 0.6588, 0.5871]], "relaxed_in": "r²SCAN+U (U = 1.7 eV on Mn and 1 eV on V)", "starting_structure": "a calculated one from the Materials Project"}, "ground_state": {"method": "r²SCAN+U", "program": "our DFT code", "energy_above_hull_meV_per_atom": 91, "magnetic_order": "ferrimagnetic", "kind_of_order_is_decided_in_this_method": false}, "notes_on_the_results": {"notes": ["The remaining notes are on the crystal's structure and ground state.", "The crystal's relaxation moved far from the starting structure.", "The magnetic order is undecided, since the lowest states are too close to rank with confidence.", "The gap depends on the order: in r²SCAN+U and on the same k-points, another state, with a net moment of 14.0 μB per formula unit, has a gap that is 0.16 eV narrower."]}, "run_times": {"this_property": ["Our DFT code, r²SCAN+U single point with Bader charges (36 atoms, 98 k-points, spin-polarised): 1.8 min on 16 vCPUs (AMD EPYC)."]}}